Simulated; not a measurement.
{"formula": "MnIr", "space_group": "P4/mmm", "property": "dilute substitutional solute", "of": {"solute": "Sb"}, "method": {"name": "r²SCAN supercell, relaxed in a fixed cell and corrected for its strain", "program": "dft", "known_error": "In pure non-magnetic metals, plain r²SCAN missed 22 measured heats of solution by 0.13 eV on average and up to 0.5, 32 changes of volume by 0.6 Å³ and up to 3.8, with transition metals' the worst, and 18 bindings with a vacancy by 0.07 eV and up to 0.2, and all three heats at saturation were 0.3 to 0.7 eV too high; no compound was checked; no magnet was checked in this functional."}, "notes": ["One atom of Sb took the place of one of Ir or Mn in an antiferromagnetic supercell of 64 atoms that repeats every 10.6 Å, and the atoms were relaxed in the fixed cell. Each of two unlike sites was calculated.", "No site between the atoms was calculated. Each relaxation kept its starting symmetry, so a lower form with less would have been missed. Zero-point motion and the entropy of vibrations are left out.", "The values leave out spin–orbit coupling.", "The remaining notes are on the crystal's structure and ground state.", "r²SCAN can give a metal moments that are too large, or that the real one lacks, and can choose the wrong order.", "r²SCAN's large moments on Mn made several metals' volumes over 5% too large in our tests."], "caution": "Some of these results are doubtful; see the notes after them.", "structure": {"cell": {"a": 2.739, "c": 3.613}, "sites": [["Mn", "1a", 0, 0, 0], ["Ir", "1d", 0.5, 0.5, 0.5]], "relaxed_in": "r²SCAN", "starting_structure": "a measured one from the Crystallography Open Database"}, "values": {"replaces": "Ir", "heat_of_solution_from_its_element_eV": 0.13, "chemical_potential_of_the_replaced_atom_for_that_heat_from_its_element_eV": -0.66, "heat_of_solution_at_saturation_eV": 0.45, "change_of_volume_Å3_per_solute_atom": 9.0}, "ground_state": {"method": "r²SCAN", "program": "dft", "energy_above_hull_meV_per_atom": 0, "magnetic_order": "antiferromagnetic"}, "notes_on_the_results": {"notes": ["Its heat of solution on Ir is 0.13 eV, counted from rhombohedral Sb (space group R-3m). That is for the growth of the host that favours the solute most, with a chemical potential, counted from the element at 0 K, of −0.66 eV for Ir, in equilibrium with solid Mn₂Ir from Alexandria. It would be 0.40 eV on Mn, in the growth that favours each. At saturation the heat on Ir is 0.45 eV, with chemical potentials, counted from the elements at 0 K, of −0.32 eV for Sb and −0.66 eV for Ir, in equilibrium with solid Mn₂Ir from Alexandria and solid IrSb₂ from the Materials Project. The higher that is, the less dissolves.", "Relaxing moves the nearest atoms: 8 Mn by 0.08 Å outwards on average; 4 Ir by 0.02 Å outwards on average. By the cell's stress and the host's bulk modulus, each atom of Sb would swell the crystal by 9.0 Å³, or 66% of a mean atom's volume. For the fixed cell's strain, 0.04 eV has been taken off its energy there. For so large a misfit, larger cells changed the heats by up to 0.2 eV in our tests. The Sb has next to no moment."]}, "run_times": {"this_property": ["Choice of a supercell: 3 s on 16 vCPUs (Intel Xeon).", "r²SCAN single point, 3 runs (4 atoms, 3,072 k-points, spin-polarised): 15 to 18 s each on 4 vCPUs (AMD EPYC), summing to 50 s.", "r²SCAN single point, 2 runs (64 atoms, 192 k-points, spin-polarised): 3.4 to 4.3 min each on 16 vCPUs (AMD EPYC).", "r²SCAN relaxation in a fixed cell, 4 runs (64 atoms, 16 k-points, spin-polarised): from 48 s (4 steps) to 86 s (5 steps) on 16 vCPUs (AMD EPYC), summing to 4.0 min.", "Together these used 3.2 vCPU-hours.", "Its runs, timed or not, include those on the perfect crystal, but not any shared ones behind its elements' energies and its competing phases."]}}